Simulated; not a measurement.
{"formula": "Sr2CoMoO6", "space_group": "P-1", "property": "magnetic ordering temperature, exchange couplings and magnons", "method": {"name": "r²SCAN+U (U = 2.3 eV on Co and 2.7 eV on Mo) fit to collinear orders' energies, with a classical Monte Carlo", "program": "The DFT code and UppASD 6.0.2", "known_error": "On oxides and fluorides with a U it was mostly too low, and came within a quarter of the measured ordering temperature for 7 of 9 in our first test but only 1 of 11 in a second, where it gave 0.1 to 2 times the measured one, and it was far too high for a ferromagnetic iodide."}, "notes": ["The couplings are from the energies of collinear orders, with the relaxed crystal held. 17 runs were made, in cells of up to 40 atoms. The k-meshes have 16 to 32 points.", "The magnons are from linear spin-wave theory without anisotropy.", "The Curie–Weiss temperature is much rougher than an ordering temperature, and can have the wrong sign where couplings compete.", "A coupling's neighbours are the number of such pairs that an atom of its first site has, on average.", "With the same couplings, quantum spins S would have mean-field and Curie–Weiss temperatures (S + 1)/S times as large as these classical ones.", "With a U the couplings and magnons may still be too strong. Classical spins order too low, which can hide that in the temperature.", "The remaining notes are on the crystal's structure and ground state.", "In our tests on oxides, the gap in r²SCAN with a U missed measured ones by 0.5 eV on average, and was about as often too wide as too narrow.", "r²SCAN+U can choose the wrong magnetic order, or give one to a crystal that really has none.", "With a U, an order of the d orbitals can distort a crystal far more than it really does."], "caution": "Some of these results are doubtful; see the notes after them.", "values": {"neel_temperature_K": 11, "mean_field_temperature_K": 45, "curie_weiss_temperature_K": -52, "model_keeps_the_order": true, "magnon_bandwidth_meV": 8.3, "fastest_magnon_speed_km_per_s": 9.4, "slowest_magnon_speed_km_per_s": 0.25, "mean_spins_with_what_they_induce_μB": {"Co": 3.0}, "chief_couplings": [{"pair": "Co–Co", "distance_Å": 5.59, "neighbours": 4, "spins": "half opposed", "J_meV": -0.31}, {"pair": "Co–Co", "distance_Å": 5.59, "neighbours": 2, "spins": "opposed", "J_meV": -0.21}, {"pair": "Co–Co", "distance_Å": 5.59, "neighbours": 2, "spins": "parallel", "J_meV": -0.13}, {"pair": "Co–Co", "distance_Å": 5.63, "neighbours": 2, "spins": "opposed", "J_meV": -0.18}, {"pair": "Co–Co", "distance_Å": 7.87, "neighbours": 2, "spins": "opposed", "J_meV": -5.56}]}, "measured": ["The measured magnetic order of its Co atoms is antiferromagnetic, with k = (1/2, 0, 1/2), down to 10 K, by neutron powder diffraction, on a polycrystal, for the crystal whose published structure has space group I4/m (Ivanov et al., Materials Research Bulletin, 2005).", "The measured Néel temperature of its Co atoms is 36 K, by neutron powder diffraction, on a polycrystal, for the crystal whose published structure has space group I4/m (Ivanov et al., Materials Research Bulletin, 2005).", "A real order can be non-collinear, or repeat over a longer distance than any of the few arrangements that are calculated.", "Measured on Sr2CoMoO6 (tetragonal double perovskite, I4/m): Néel temperature 37 K (stoichiometric).", "Measured on Sr2CoMoO6 (B-site ordered perovskite, I4/m): Néel temperature 34 K."], "structure": {"cell": {"a": 5.573, "b": 5.582, "c": 5.591, "alpha": 119.51, "beta": 119.88, "gamma": 90.26}, "sites": [["Sr", "2i", 0.2522, 0.747, 0.4996], ["Co", "1a", 0, 0, 0], ["Mo", "1e", 0.5, 0.5, 0], ["O", "2i", 0.2219, 0.7017, 0.9925], ["O", "2i", 0.2752, 0.2067, 0.9616], ["O", "2i", 0.2832, 0.2809, 0.5206]], "relaxed_in": "r²SCAN+U (U = 2.3 eV on Co and 2.7 eV on Mo)", "starting_structure": "a calculated one from the Materials Project"}, "ground_state": {"method": "r²SCAN+U", "program": "dft", "energy_above_hull_meV_per_atom": 0, "magnetic_order": "antiferromagnetic"}, "notes_on_the_results": {"notes": ["They are fitted to E = −Σ J e·e over pairs of unit vectors, so a positive J favours parallel spins. There are 7 couplings, out to 7.9 Å, which take in those of longer bonds. Of the couplings, 1 is too small to tell from none, and taken as none. The fit misses the energies by 0.06 meV per spin, where those energies span 13 meV per spin.", "All of one atom's couplings add up to: Co +11.6 meV. In such a sum each counts as positive where it favours this order. In the model, parallel spins lie 13 meV per spin above this order, with the structure held.", "In the model this order is stable against every small turn, so no spiral, canting or other order lies lower.", "In one direction its order has next to no stiffness, since its layers or chains are hardly coupled or since couplings cancel, and a lone layer or chain of such spins never quite orders. So the Monte Carlo's figure is only an estimate: the temperature at which the order spreads across the finite sample that was simulated, or across one of its layers. Whether and where the real crystal orders would depend on its anisotropy and on quantum fluctuations, which are left out.", "The remaining notes are on the crystal's structure and ground state.", "The crystal's relaxation began in space group I4/m with 10 atoms in the primitive cell, and didn't keep that symmetry."]}, "run_times": {"this_property": ["r²SCAN+U single point, 17 runs (spin-polarised): from 9 s (20 atoms, 32 k-points) to 27 s (40 atoms, 16 k-points) on 16 vCPUs (AMD EPYC), summing to 5.5 min.", "UppASD, classical Heisenberg Monte Carlo temperature scan with the model's ground state and spin waves (2 spins and 12 couplings per cell, supercells of some thousands of spins): 36 s on 16 vCPUs (AMD EPYC).", "Together these used 98 vCPU-minutes."]}}